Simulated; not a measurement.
{"series": "Loss of acac from MMe2(acac) as a radical, in the gas", "what_changes": "the central atom, M", "about": "These values are gathered from the members' own records, and the series may have further members that aren't given here. A pair of members is compared in the methods that have both. The methods disagree on it if two put it in opposite orders, each by more than any stated margin, and it's otherwise too close to tell if one is within that margin. Signs are counted likewise. A percentage is null where the mean size is within the margin. Agreement between methods doesn't show that they're right.", "quantities": [{"quantity": "the reaction's enthalpy at 298 K, in kJ/mol", "methods_and_checks": ["Single points, in Gaussian bases, on PBE0-D3(BJ) structures, with shared vibrational and spin–orbit terms. CCSD(T) is in a triple-zeta basis, with MP2's correction to quadruple zeta. A member may never have been made. The check that follows covers only the members that are marked as within it. On 36 measured main-group bond enthalpies (nearly all to H, halogens or alkyls, and none of them to Ga or In), ωB97M-V is off by a mean of 10 kJ/mol (3.1%), and passes the marks that were set beforehand."], "members": [{"member": "BMe2(acac)", "ωB97M-V": 553.5, "PBE0-D3(BJ)": 536.1, "r²SCAN-D4": 524.7, "ωB97M(2)": 555.9, "CCSD(T)": 548.7}, {"member": "AlMe2(acac)", "ωB97M-V": 582.3, "PBE0-D3(BJ)": 557.8, "r²SCAN-D4": 562.4, "ωB97M(2)": 578.0, "CCSD(T)": 575.3}, {"member": "GaMe2(acac)", "ωB97M-V": 453.1, "PBE0-D3(BJ)": 444.2, "r²SCAN-D4": 446.9, "ωB97M(2)": 463.1, "CCSD(T)": 461.1}, {"member": "InMe2(acac)", "ωB97M-V": 399.9, "PBE0-D3(BJ)": 386.6, "r²SCAN-D4": 388.8, "ωB97M(2)": 405.8, "CCSD(T)": 400.0}], "agreement": {"margin": 4.0, "all methods": {"on_each_member's_sign": {"agree": 4, "disagree": 0}, "on_each_pair's_order": {"agree": 6, "disagree": 0}}, "PBE0-D3(BJ) against ωB97M-V": {"on_each_member's_sign": {"agree": 4, "disagree": 0}, "on_each_pair's_order": {"agree": 6, "disagree": 0}, "mean_difference": -16.0, "mean_absolute_difference_as_percent_of_the_mean_size": 3.2, "mean_absolute_difference_in_changes_between_members_as_percent_of_their_mean_size": 7.9}, "r²SCAN-D4 against ωB97M-V": {"on_each_member's_sign": {"agree": 4, "disagree": 0}, "on_each_pair's_order": {"agree": 6, "disagree": 0}, "mean_difference": -16.5, "mean_absolute_difference_as_percent_of_the_mean_size": 3.3, "mean_absolute_difference_in_changes_between_members_as_percent_of_their_mean_size": 11.8}, "ωB97M(2) against ωB97M-V": {"on_each_member's_sign": {"agree": 4, "disagree": 0}, "on_each_pair's_order": {"agree": 6, "disagree": 0}, "mean_difference": 3.5, "mean_absolute_difference_as_percent_of_the_mean_size": 1.1, "mean_absolute_difference_in_changes_between_members_as_percent_of_their_mean_size": 7.2}, "CCSD(T) against ωB97M-V": {"on_each_member's_sign": {"agree": 4, "disagree": 0}, "on_each_pair's_order": {"agree": 6, "disagree": 0}, "mean_difference": -0.925, "mean_absolute_difference_as_percent_of_the_mean_size": 1.0, "mean_absolute_difference_in_changes_between_members_as_percent_of_their_mean_size": 7.7}}}]}